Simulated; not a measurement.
{"formula": "Cr2CoP3", "space_group": "Pm", "property": "altermagnetism and spin splitting", "method": {"name": "r²SCAN", "program": "dft", "known_error": "Its classing of a given order agreed with a second analysis for all 137 antiferromagnets in our tests, so it is as sure as the calculated order and structure."}, "notes": ["The remaining notes are on the crystal's structure and ground state.", "r²SCAN puts the magnetic metals Cr, Fe and Co too low in energy beside many of their compounds, so one that has been made can seem unstable, most of all where that element is among its competing phases.", "r²SCAN can give a metal moments that are too large, or that the real one lacks, and can choose the wrong order."], "caution": "The crystal's structure or ground state is in some doubt; see the notes after the results.", "values": {"is_altermagnet": false, "largest_spin_moment_within_a_sphere_μB": 1.91}, "structure": {"cell": {"a": 5.267, "b": 3.2, "c": 17.644, "beta": 90.2}, "sites": [["Cr", "1a", 0, 0, 0], ["Cr", "1a", 0.0055, 0, 0.3254], ["Cr", "1a", 0.0013, 0, 0.663], ["Cr", "1a", 0.5008, 0, 0.0332], ["Cr", "1a", 0.507, 0, 0.359], ["Cr", "1a", 0.504, 0, 0.6958], ["Cr", "1b", 0.9949, 0.5, 0.5279], ["Cr", "1b", 0.993, 0.5, 0.8654], ["Co", "1b", 0.5011, 0.5, 0.4967], ["Co", "1b", 0.5002, 0.5, 0.8342], ["Co", "1b", 0.5006, 0.5, 0.1636], ["Co", "1b", 1, 0.5, 0.1953], ["P", "1a", 0.1886, 0, 0.1244], ["P", "1a", 0.2043, 0, 0.4526], ["P", "1a", 0.2004, 0, 0.7893], ["P", "1a", 0.6799, 0, 0.9095], ["P", "1a", 0.6823, 0, 0.5718], ["P", "1a", 0.6927, 0, 0.2335], ["P", "1b", 0.3126, 0.5, 0.2806], ["P", "1b", 0.3094, 0.5, 0.6177], ["P", "1b", 0.308, 0.5, 0.9552], ["P", "1b", 0.8117, 0.5, 0.0776], ["P", "1b", 0.8112, 0.5, 0.4053], ["P", "1b", 0.8091, 0.5, 0.7423]], "relaxed_in": "r²SCAN", "starting_structure": "a calculated one from the Materials Project"}, "ground_state": {"method": "r²SCAN", "program": "dft", "energy_above_hull_meV_per_atom": 48, "magnetic_order": "antiferromagnetic"}, "notes_on_the_results": {"notes": ["In the calculated order, spins are parallel out to 2.73 Å, and opposed in half of the Cr1–Cr8 pairs at 2.86 Å and in half of the Cr3–Cr7 pairs at 2.87 Å. That leaves out the Co atoms with smaller moments. An element's sites are numbered as they come in the structure. The real crystal's pattern can be another.", "It isn't an altermagnet, since a translation takes one spin's atoms to the other's, which makes the two spins' bands the same at every k-point. None of the orders that were searched is one.", "The remaining notes are on the crystal's structure and ground state.", "In its magnetic order, a distortion shifts atoms by up to 0.03 Å, which is averaged out in the structure that is given."]}}